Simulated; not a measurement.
{"formula": "S", "space_group": "P2/c", "property": "electric field gradients and quadrupole couplings", "method": {"name": "r²SCAN+rVV10", "program": "dft", "known_error": "In our tests on 74 crystals, 83 quadrupole couplings of various elements lay typically 10% from the measured ones, and within 25% four times in five, though small ones can be far off."}, "notes": ["The gradients are for atoms at rest. Vzz is the tensor's principal value of largest size. A coupling is the size of eQVzz/h, for the isotope's tabulated quadrupole moment Q (Stone, IAEA, INDC(NDS)-0833, 2021). A site's number counts its element's sites in the structure's order.", "The remaining notes are on the crystal's structure and ground state.", "In a crystal of molecules, the gap in r²SCAN+rVV10 was typically 35 to 45% narrower than by G₀W₀ in our tests."], "values": {"sites": {"S1": {"Vzz_1e21_V_per_m2": -25.9, "asymmetry": 0.54, "Vzz_axis": "at 86° to its shortest bond (to S)", "isotope": "33S", "quadrupole_coupling_size_MHz": 43.4, "highest_NQR_line_MHz": 22.8}, "S2": {"Vzz_1e21_V_per_m2": -25.6, "asymmetry": 0.55, "Vzz_axis": "at 86° to its shortest bond (to S)", "isotope": "33S", "quadrupole_coupling_size_MHz": 43.0, "highest_NQR_line_MHz": 22.6}, "S3": {"Vzz_1e21_V_per_m2": -25.6, "asymmetry": 0.56, "Vzz_axis": "at 86° to its shortest bond (to S)", "isotope": "33S", "quadrupole_coupling_size_MHz": 42.9, "highest_NQR_line_MHz": 22.6}, "S4": {"Vzz_1e21_V_per_m2": -25.8, "asymmetry": 0.55, "Vzz_axis": "at 86° to its shortest bond (to S)", "isotope": "33S", "quadrupole_coupling_size_MHz": 43.3, "highest_NQR_line_MHz": 22.7}, "S5": {"Vzz_1e21_V_per_m2": -26.0, "asymmetry": 0.55, "Vzz_axis": "at 86° to its shortest bond (to S)", "isotope": "33S", "quadrupole_coupling_size_MHz": 43.6, "highest_NQR_line_MHz": 22.9}, "S6": {"Vzz_1e21_V_per_m2": -26.0, "asymmetry": 0.55, "Vzz_axis": "at 86° to its shortest bond (to S)", "isotope": "33S", "quadrupole_coupling_size_MHz": 43.5, "highest_NQR_line_MHz": 22.9}, "S7": {"Vzz_1e21_V_per_m2": -25.7, "asymmetry": 0.55, "Vzz_axis": "at 86° to its shortest bond (to S)", "isotope": "33S", "quadrupole_coupling_size_MHz": 43.1, "highest_NQR_line_MHz": 22.6}, "S8": {"Vzz_1e21_V_per_m2": -25.7, "asymmetry": 0.56, "Vzz_axis": "at 85° to its shortest bond (to S)", "isotope": "33S", "quadrupole_coupling_size_MHz": 43.2, "highest_NQR_line_MHz": 22.7}}}, "structure": {"cell": {"a": 8.134, "b": 13.101, "c": 9.065, "beta": 122.42}, "sites": [["S", "4g", 0.0807, 0.2061, 0.3844], ["S", "4g", 0.1501, 0.1266, 0.8228], ["S", "4g", 0.1844, 0.4205, 0.6631], ["S", "4g", 0.247, 0.0293, 0.0315], ["S", "4g", 0.2545, 0.443, 0.2941], ["S", "4g", 0.3129, 0.1086, 0.4677], ["S", "4g", 0.3497, 0.3445, 0.1784], ["S", "4g", 0.4146, 0.3215, 0.8016]], "relaxed_in": "r²SCAN+rVV10", "starting_structure": "a measured one from the Crystallography Open Database"}, "ground_state": {"method": "r²SCAN+rVV10", "program": "dft", "energy_above_hull_meV_per_atom": 4, "magnetic_order": "none"}, "notes_on_the_results": {"notes": ["By Löwdin's projections, S1's p orbital along the axis of Vzz holds 1.82 electrons, and the two across it 1.14 each on average; S5's p orbital along the axis of Vzz holds 1.81 electrons, and the two across it 1.13 each on average; S6's p orbital along the axis of Vzz holds 1.82 electrons, and the two across it 1.14 each on average. These counts move charge from anions to cations, so they compare only between sites with like neighbours, and to about 0.03 electron. In our tests such counts followed large changes of a gradient, but not always those of about 10%.", "The remaining notes are on the crystal's structure and ground state.", "r²SCAN+rVV10 puts another form of this element lower, and its energy above the hull is measured from that."]}, "run_times": {"this_property": ["r²SCAN+rVV10 single point with electric field gradients (32 atoms, 48 k-points): 11 s on 16 vCPUs (AMD EPYC).", "r²SCAN+rVV10 single point (32 atoms, 48 k-points): 21 s on 16 vCPUs (AMD EPYC).", "Together these used 8.5 vCPU-minutes."]}}